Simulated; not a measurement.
{"formula": "Na3LaU2Se6", "space_group": "C2/m", "property": "refractive index and optical absorption", "method": {"name": "r²SCAN+rVV10 by independent particles, moved to HSE06's gap, without excitons, local fields, phonons or spin–orbit coupling", "program": "dft", "known_error": "In our test on PbTe, whose gap spin–orbit coupling nearly closes, this method falsely made it a solar cell of 28% efficiency."}, "notes": ["Spin–orbit coupling, which is left out, splits a partly filled f shell, and may change the gap and this spectrum markedly.", "The onsets share the error of HSE06's gap. We have no test on such magnets, and in our tests on four magnetic dioxides of actinides HSE06 missed the measured gap by 0.3 eV on average.", "Coordinates of k are in the reciprocal axes of the conventional cell.", "The remaining notes are on the crystal's structure and ground state.", "A partly filled 5f shell has several states in r²SCAN, and a calculation can end in one that is up to 0.1 eV per atom above the lowest, with another gap and another ranking of the magnetic orders.", "The ground state's moments on uranium are the spins alone, without the orbital moments that spin–orbit coupling brings. The real moments on uranium, and their order, may be quite different, or they may vanish.", "r²SCAN puts the filled 5f levels of uranium too high and the empty ones too low, so the real gap may be much wider than r²SCAN's.", "With spin–orbit coupling a gap in r²SCAN+rVV10 is usually too narrow, so it needn't be nearer the real one than the gap without.", "r²SCAN+rVV10 can choose the wrong magnetic order, or give one to a crystal that really has none."], "caution": "Some of these results are doubtful; see the notes after them.", "structure": {"cell": {"a": 7.389, "b": 12.799, "c": 7.302, "beta": 109.72}, "sites": [["Na", "2a", 0, 0, 0], ["Na", "4g", 0, 0.3343, 0], ["La", "2d", 0, 0.5, 0.5], ["U", "4h", 0, 0.1668, 0.5], ["Se", "4i", 0.2414, 0, 0.7416], ["Se", "8j", 0.2501, 0.1696, 0.2592]], "relaxed_in": "r²SCAN+rVV10", "starting_structure": "a calculated one from the Alexandria database"}, "values": {"refractive_index_at_long_wavelengths": 2.91, "electronic_permittivity": 8.49, "refractive_index_at_589_nm": 2.01, "refractive_index_at_589_nm_by_polarisation": {"at 31° from a": 1.84, "at 31° from b": 1.85, "perpendicular to the ab plane": 2.36}, "birefringence_at_long_wavelengths": 0.816, "birefringence_at_589_nm": 0.529, "abbe_number": null, "onset_of_direct_absorption_at_1_per_μm_eV": 0.91, "onset_above_band_gap_eV": 0.06, "onset_of_direct_absorption_at_10_per_μm_eV": 0.98, "direct_absorption_at_589_nm_per_μm": 9.5, "efficiency_of_an_ideal_solar_cell_0.5_μm_thick_by_direct_absorption_percent": 26.7}, "ground_state": {"method": "r²SCAN+rVV10", "program": "dft", "energy_above_hull_meV_per_atom": 1, "magnetic_order": "ferromagnetic", "kind_of_order_is_decided_in_this_method": false}, "notes_on_the_results": {"notes": ["Spin–orbit coupling takes much of r²SCAN+rVV10's gap, so this spectrum, which lacks it, may be far from the real one.", "Every transition is moved up by 0.72 eV, which makes the least direct gap 0.91 eV, as in HSE06. The band gap in HSE06 is 0.84 eV, and without phonons nothing is absorbed between the two.", "The transition across r²SCAN+rVV10's least direct gap, at the zone-boundary point k = (0, 1, 0), is weak: its Kane energy 2|p|²/m is 0.43 eV, as a mean over polarisations. The first transition at that point whose mean Kane energy is 1 eV or more lies 2.78 eV higher. But absorption is strong just above that gap, so the transition across the least direct gap doesn't describe the edge.", "The polarisations' onsets lie close together: their spread, from where one reaches 1 per μm to where all do, is 0.04 eV.", "Up to 8 eV, the mean ε₂, smoothed by 0.1 eV, has 5 peaks, of which the lowest in energy and the most prominent are 6.2 at 1.1 eV, 6.4 at 4.4 eV, 6.8 at 5.3 eV and 9.6 at 7.6 eV.", "Light of 589 nm lies above the direct gap, so the index there is the real part of a complex one, which we haven't tested and which can change fast with the wavelength. The mean index doesn't rise from 656 nm to 486, where it is 2.05 and 2.03, so it has no Abbe number.", "Sunlight (AM1.5G) offers 52.4 mA/cm² above the band gap of 0.84 eV, of which a film 500 nm thick on a mirror, with no reflection at its front, absorbs 51.8 by direct transitions. With only the radiative loss of a perfect absorber with that gap, a film's efficiency would be 26.7%. That is as uncertain as the absorption near the edge.", "The shift exceeds the gap that it corrects, so the strength of the absorption near the edge is uncertain. Where that absorption is strong, the index is uncertain too, even at long wavelengths. In a magnet one shift for all transitions is crude, and those within an ion's own shell, which colour many such crystals, are missing. Its magnetic order, with its orbitals, has less symmetry than the given structure, and so adds to any difference between polarisations. Domains, or warmth, would average that part out. With uranium, spin–orbit coupling could lower the edge by anything from almost nothing to about 1.2 eV, and no value from this spectrum is corrected for that. If p, d or f levels of uranium form a band edge, spin–orbit coupling mixes them, which can brighten a weak or forbidden transition, though not one that parity forbids. r²SCAN+rVV10 misplaces the f levels of La and uranium, so the transitions from or to them are unreliable.", "The remaining notes are on the crystal's structure and ground state.", "The magnetic order is undecided, since an order that lay near or below parallel spins in rougher runs has no final run on this structure."]}, "run_times": {"this_property": ["HSE06 single point with band energies, 3 runs (12 atoms, 3×3×3 k-mesh, bands at 8 k-points, spin-polarised): 16 to 32 min each on 16 vCPUs, summing to 64 min.", "PBEsol+U single point, with its SCF unconverged (12 atoms, 8 k-points, spin-polarised): 6.2 min on 4 vCPUs (Intel Xeon).", "PBEsol+U single point, 2 runs (12 atoms, 8 k-points, spin-polarised): 25 s to 10 min each on 4 vCPUs (Intel Xeon).", "PBEsol+U search for the lowest filling of the orbitals (12 atoms, 8 k-points, spin-polarised, light settings): 4.4 min on 4 vCPUs (Intel Xeon).", "r²SCAN+rVV10 single point with independent-particle optics, with its SCF unconverged (12 atoms, 5×5×5 k-mesh, 95 empty bands, spin-polarised): 6.3 min on 16 vCPUs (Intel Xeon).", "r²SCAN+rVV10 single point with independent-particle optics (12 atoms, 5×5×5 k-mesh, 95 empty bands, k·p interpolation between the k-points, spin-polarised): 23 min on 32 vCPUs (Intel Xeon).", "r²SCAN+rVV10 single point with independent-particle optics (12 atoms, 5×5×5 k-mesh, 1 k-point for the optics, 52 empty bands, spin-polarised): 15 min on 16 vCPUs (Intel Xeon).", "Together these used 36 vCPU-hours."]}}